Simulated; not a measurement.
{"formula": "Co3(BO3)2", "space_group": "P2_12_12", "property": "magnetic ordering temperature, exchange couplings and magnons", "method": {"name": "r²SCAN+U (U = 2.3 eV on Co) fit to collinear orders' energies, with a classical Monte Carlo", "program": "The DFT code and UppASD 6.0.2", "known_error": "On oxides and fluorides with a U it was mostly too low, and came within a quarter of the measured ordering temperature for 7 of 9 in our first test but only 1 of 11 in a second, where it gave 0.1 to 2 times the measured one, and it was far too high for a ferromagnetic iodide."}, "notes": ["These values belong to the calculated collinear order, which may well not be the real one, and another order would have others.", "The couplings are from the energies of collinear orders, with the relaxed crystal held. 23 runs were made, in cells of up to 88 atoms. The k-meshes have 16 to 24 points.", "The model leaves out anisotropy, which can hold a collinear order against a small gain.", "The Curie–Weiss temperature is much rougher than an ordering temperature, and can have the wrong sign where couplings compete.", "A coupling's neighbours are the number of such pairs that an atom of its first site has, on average.", "With the same couplings, quantum spins S would have mean-field and Curie–Weiss temperatures (S + 1)/S times as large as these classical ones.", "With a U the couplings and magnons may still be too strong. Classical spins order too low, which can hide that in the temperature.", "An element's sites are numbered as they come in the structure.", "The remaining notes are on the crystal's structure and ground state.", "The crystal's structure is within 0.1 Å of space group Pnnm.", "In our tests on oxides, the gap in r²SCAN with a U missed measured ones by 0.5 eV on average, and was about as often too wide as too narrow.", "r²SCAN+U can choose the wrong magnetic order, or give one to a crystal that really has none.", "With a U, an order of the d orbitals can distort a crystal far more than it really does."], "caution": "Some of these results are doubtful; see the notes after them.", "structure": {"cell": {"a": 4.536, "b": 5.479, "c": 8.44}, "sites": [["Co", "2a", 0, 0, 0.061], ["Co", "2a", 0, 0, 0.4321], ["Co", "2b", 0, 0.5, 0.2519], ["B", "4c", 0.0412, 0.7458, 0.7493], ["O", "4c", 0.1936, 0.793, 0.6101], ["O", "4c", 0.1993, 0.7921, 0.8871], ["O", "4c", 0.2485, 0.8177, 0.2485]], "relaxed_in": "r²SCAN+U (U = 2.3 eV on Co)", "starting_structure": "a measured one from the Crystallography Open Database"}, "values": {"neel_temperature_K": null, "mean_field_temperature_K": null, "curie_weiss_temperature_K": -23, "model_keeps_the_order": false, "magnon_bandwidth_meV": null, "mean_spins_with_what_they_induce_μB": {"Co3": 3.0, "Co1": 3.0, "Co2": 3.0}, "chief_couplings": [{"pair": "Co3–Co2", "distance_Å": 3.13, "neighbours": 2, "spins": "parallel", "J_meV": 0.41}, {"pair": "Co3–Co2", "distance_Å": 3.5, "neighbours": 2, "spins": "half opposed", "J_meV": -1.3}, {"pair": "Co3–Co1", "distance_Å": 3.18, "neighbours": 2, "spins": "parallel", "J_meV": 2.02}, {"pair": "Co3–Co1", "distance_Å": 3.48, "neighbours": 2, "spins": "half opposed", "J_meV": -1.28}, {"pair": "Co1–Co1", "distance_Å": 3.7, "neighbours": 4, "spins": "half opposed", "J_meV": -1.62}, {"pair": "Co1–Co1", "distance_Å": 5.48, "neighbours": 2, "spins": "parallel", "J_meV": -1.1}, {"pair": "Co2–Co2", "distance_Å": 4.54, "neighbours": 2, "spins": "opposed", "J_meV": -1.38}, {"pair": "Co1–Co2", "distance_Å": 5.31, "neighbours": 1, "spins": "opposed", "J_meV": -4.24}, {"pair": "Co3–Co3", "distance_Å": 5.48, "neighbours": 2, "spins": "parallel", "J_meV": 1.52}]}, "measured": ["The measured magnetic order is antiferromagnetic, on a powder (quoted by Pisarev et al., arXiv:1509.00344, 2015).", "A real order can be non-collinear, or repeat over a longer distance than any of the few arrangements that are calculated.", "Measured on Co3B2O6 (kotoite, Pnnm): Curie-Weiss temperature -63 K (polycrystal, magnetic susceptibility)."], "ground_state": {"method": "r²SCAN+U", "program": "dft", "energy_above_hull_meV_per_atom": 10, "magnetic_order": "antiferromagnetic"}, "notes_on_the_results": {"notes": ["They are fitted to E = −Σ J e·e over pairs of unit vectors, so a positive J favours parallel spins. There are 16 couplings, out to 5.5 Å, which take in those of longer bonds. Of the couplings, 7 are too small to tell from none, and taken as none. The fit misses the energies by 0.29 meV per spin, where those energies span 8.0 meV per spin. So large a misfit could hide weak couplings that matter, so the results are rough.", "All of one atom's couplings add up to: Co3 +7.91, Co1 +6.09, Co2 +7.82 meV. In such a sum each counts as positive where it favours this order. In the model, parallel spins lie 6.5 meV per spin above this order, with the structure held.", "Cooled in UppASD, the model ends in a spiral or canted state, 0.72 meV per spin below this order. That gain is 16.6% of the cooled state's energy. In that state the Co3–Co1 pairs at 3.48 Å that are parallel in this order have a mean cosine of −0.78, and the Co1–Co1 pairs at 3.70 Å that are parallel in this order have a mean cosine of −0.78.", "In a classical Monte Carlo (UppASD) the cooled state orders at 21 K, against 41 K in mean field. Since that state isn't the collinear order that was calculated, neither of its temperatures is given as a value.", "The remaining notes are on the crystal's structure and ground state.", "The crystal's relaxation began in space group Pnnm with 22 atoms in the primitive cell, and didn't keep that symmetry."]}, "run_times": {"this_property": ["r²SCAN+U single point, 19 runs (spin-polarised): from 46 s (44 atoms, 24 k-points) to 21 min (88 atoms, 16 k-points) on 16 vCPUs, summing to 78 min.", "r²SCAN+U single point, 4 runs (88 atoms, 16 k-points, spin-polarised): 5.3 to 14 min each on 32 vCPUs, summing to 35 min.", "UppASD, classical Heisenberg Monte Carlo temperature scan with the model's ground state (12 spins and 56 couplings per cell, supercells of some thousands of spins): 30 s on 16 vCPUs (AMD EPYC).", "Together these used 39 vCPU-hours."]}}